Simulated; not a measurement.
{"formula": "C7H7N3OS", "space_group": "P-1", "property": "Bader charges", "method": {"name": "r²SCAN+rVV10, with Bader's analysis of the density", "program": "our DFT code", "known_error": "In our tests on over 100 crystals, our DFT code's and VASP's mean charges of an element differed by 0.01 e in the median, and by about 0.3 e at most, in perchlorates, where our DFT code's match a calculation with all the electrons."}, "notes": ["Sites are numbered by element in the order of the structure's list, and are given only where an element's atoms differ by 0.05 e or more.", "A Bader charge is not an oxidation state: in a salt it's usually smaller, and in an alloy it also counts how the atoms share the space.", "Our own script averages the atoms' charges, and gives any maximum of the density on a bond between two like atoms of a non-metal or metalloid to those atoms.", "The remaining notes are on the crystal's structure and ground state.", "In a crystal of molecules, the gap in r²SCAN+rVV10 was typically 35 to 45% narrower than by G₀W₀ in our tests."], "structure": {"cell": {"a": 6.873, "b": 6.963, "c": 8.825, "alpha": 69.73, "beta": 74.73, "gamma": 86.01}, "sites": [["C", "2i", 0.0652, 0.3581, 0.2774], ["C", "2i", 0.0683, 0.765, 0.4169], ["C", "2i", 0.0865, 0.253, 0.441], ["C", "2i", 0.1576, 0.0627, 0.7101], ["C", "2i", 0.2333, 0.3764, 0.1267], ["C", "2i", 0.2558, 0.6669, 0.4378], ["C", "2i", 0.2553, 0.9453, 0.8444], ["H", "2i", 0.1445, 0.897, 0.965], ["H", "2i", 0.1827, 0.4474, 0.0132], ["H", "2i", 0.2911, 0.2251, 0.1294], ["H", "2i", 0.3279, 0.8103, 0.8205], ["H", "2i", 0.3562, 0.4692, 0.1255], ["H", "2i", 0.3827, 0.4918, 0.628], ["H", "2i", 0.372, 0.0408, 0.8491], ["O", "2i", 0.4068, 0.6617, 0.3249], ["N", "2i", 0.0269, 0.8729, 0.2677], ["N", "2i", 0.1064, 0.5559, 0.7412], ["N", "2i", 0.2549, 0.5707, 0.6033], ["S", "2i", 0.2943, 0.1323, 0.4992]], "relaxed_in": "r²SCAN+rVV10", "starting_structure": "a measured one from the Crystallography Open Database"}, "values": {"mean_charges_e": {"C": 0.41, "H": 0.13, "O": -1.24, "N": -0.94, "S": 0.25}, "charges_of_unlike_sites_e": {"C1": 0.67, "C2": 0.51, "C3": -0.25, "C4": 0.54, "C5": -0.03, "C6": 1.43, "C7": -0.02, "H1": 0.1, "H2": 0.09, "H3": 0.04, "H4": 0.05, "H5": 0.05, "H6": 0.52, "H7": 0.09, "N1": -1.25, "N2": -0.72, "N3": -0.84}, "mean_basin_volumes_Å3": {"C": 8.4, "H": 6.2, "O": 18.0, "N": 14.2, "S": 22.8}}, "ground_state": {"method": "r²SCAN+rVV10", "program": "our DFT code", "energy_above_hull_meV_per_atom": 211, "magnetic_order": "none"}, "notes_on_the_results": {"notes": ["The basins leave out 3% of the cell, where the density is under 0.001 electrons per bohr³."]}, "run_times": {"this_property": ["Our DFT code, r²SCAN+rVV10 single point with Bader charges (38 atoms, 120 k-points): 28 s on 16 vCPUs (AMD EPYC)."]}}